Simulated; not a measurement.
{"formula": "Ba2CaTeO6", "space_group": "Fm-3m", "property": "Seebeck coefficient against doping and temperature", "of": {"carriers": "electrons"}, "method": {"name": "Boltzmann equation at a constant relaxation time, on r²SCAN's bands with spin–orbit coupling", "program": "The DFT code and BoltzTraP2 26.3.1"}, "notes": ["BoltzTraP2 interpolated the bands from 66 k-points that symmetry leaves distinct, and misses further points near the edges by about 1 meV.", "Each mass is that of one parabolic band with as many electrons and the same conductivity or Seebeck coefficient.", "While one sign of carrier conducts, the coefficient depends on how the relaxation time changes with energy, and not on its length. The second set of values has scattering in proportion to the density of states, which in doped crystals missed measurements by more, nearly always falling short, and sometimes had the wrong sign.", "Doping only moves the Fermi level in the static crystal's bands, which is crude at 10²¹ per cm³. Phonon drag and polarons are left out, and whether the crystal can be so doped or so heated isn't calculated.", "The remaining notes are on the crystal's structure and ground state.", "The gap in r²SCAN is typically 20 to 30% too narrow, by our tests."], "caution": "Some of these results are doubtful; see the notes after them.", "structure": {"cell": {"a": 8.409}, "sites": [["Ba", "8c", 0.25, 0.25, 0.25], ["Ca", "4a", 0, 0, 0], ["Te", "4b", 0.5, 0.5, 0.5], ["O", "24e", 0.2705, 0, 0]], "relaxed_in": "r²SCAN", "starting_structure": "a calculated one from the Materials Project"}, "values": {"net_doping_per_cm3": [1e+18, 1e+19, 1e+20, 1e+21], "seebeck_coefficient_microvolt_per_K": {"300 K": [-400, -210, -68, null], "600 K": [-492, -297, -124, -60], "900 K": [-550, -354, -173, -84]}, "seebeck_coefficient_with_scattering_by_density_of_states_microvolt_per_K": {"300 K": [-349, -165, -39, null], "600 K": [-438, -244, -79, 40], "900 K": [-489, -293, -112, 27]}, "conductivity_over_relaxation_time_1e18_per_ohm_m_s": {"300 K": [0.056, 0.55, 5.1, null], "600 K": [0.053, 0.52, 4.9, 30], "900 K": [0.049, 0.48, 4.5, 28]}, "fermi_level_above_the_conduction_band_bottom_eV": {"300 K": [-0.06, 0.01, 0.15, null], "600 K": [-0.17, -0.04, 0.13, 0.5], "900 K": [-0.3, -0.12, 0.1, 0.46]}, "conductivity_mass_in_electron_masses": {"300 K": [0.5, 0.51, 0.55, null], "600 K": [0.54, 0.54, 0.58, 0.93], "900 K": [0.58, 0.58, 0.63, 0.99]}, "seebeck_mass_in_electron_masses": {"300 K": [0.48, 0.49, 0.5, null], "600 K": [0.49, 0.5, 0.51, 1.0], "900 K": [0.52, 0.52, 0.54, 0.98]}, "highest_power_factor_over_relaxation_time_1e10_W_per_m_K2_s": {"300 K": 2.8, "600 K": 11, "900 K": 20}, "doping_at_that_power_factor_per_cm3": {"300 K": 3e+19, "600 K": 1e+21, "900 K": 1e+21}, "seebeck_coefficient_at_that_power_factor_microvolt_per_K": {"300 K": -135, "600 K": -60, "900 K": -84}, "with_a_coefficient_of_at_least_100_microvolt_per_K": {"highest_power_factor_over_relaxation_time_1e10_W_per_m_K2_s": {"600 K": 7.5, "900 K": 15}, "doping_at_that_power_factor_per_cm3": {"600 K": 8e+19, "900 K": 4e+20}, "seebeck_coefficient_at_that_power_factor_microvolt_per_K": {"600 K": -136, "900 K": -100}}, "gap_of_these_bands_eV": 4.18}, "ground_state": {"method": "r²SCAN", "program": "dft", "energy_above_hull_meV_per_atom": 0, "magnetic_order": "none"}, "notes_on_the_results": {"notes": ["The bands have a gap of 4.18 eV, against a gap of 4.17 eV without spin–orbit coupling.", "Within 0.3 eV of their bottom, the conduction bands have minima at Γ (one valley).", "A null Seebeck coefficient at one doping is where the Fermi level would lie over 0.5 eV beyond the gap, which wasn't calculated.", "The highest power factor is sought among the dopings of 10¹⁷ to 10²¹ per cm³ that give the coefficient the carriers' own sign, and leave the Fermi level within 0.5 eV of the gap. At 600 and 900 K it is still rising at one of those limits. At 600 and 900 K its coefficient is under 100 μV/K in size, so the carriers' own conduction of heat would leave a poor thermoelectric."], "on_the_method": {"known_error": "In our only tests with gaps over 1 eV in r²SCAN, on three oxides and TiCoSb, whose gaps reach 2.2 eV, it fell short of all 14 measured coefficients, typically by a third."}}, "run_times": {"this_property": ["r²SCAN+SOC single point with band energies, 2 runs (10 atoms, 4×4×4 k-mesh): 6 s (bands at 20 k-points) and 13 s (bands at 63 k-points) on 16 vCPUs (AMD EPYC).", "r²SCAN+SOC single point with band energies (10 atoms, 4×4×4 k-mesh, bands at 7 k-points): 12 s on 4 vCPUs (AMD EPYC).", "BoltzTraP2, band interpolation and Boltzmann transport (10 atoms, 12 bands, 66 irreducible k-points): 7 s on 4 vCPUs (AMD EPYC).", "BoltzTraP2, band interpolation and search for valleys (10 atoms, 12 bands, 66 irreducible k-points): 3 s on 4 vCPUs (AMD EPYC).", "Together these used 6.5 vCPU-minutes."]}}